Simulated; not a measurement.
{"formula": "Ba3Pd4Sn4", "space_group": "Immm", "property": "relaxed structure and formation energy", "method": {"name": "r²SCAN", "program": "dft", "known_error": "On alloys and other crystals with few anions or none in our tests, it missed measured formation enthalpies by 0.05 eV per atom and volumes by 1.5% on average. Its competing phases and elements may have used any of our builds. Put on one zero, their energies agreed within 0.13 meV per atom in nine of ten, but about one magnetic run in fifty ended in another state."}, "notes": ["A learned potential took the relaxation's first steps, and DFT finished it. No distortion of lower symmetry was looked for, except any that an order of spins or orbitals brings, so the crystal may be unstable against one.", "The values with spin–orbit coupling rest on a further run, with no atom moved. All the others leave it out.", "The hull is built from a list of measured and predicted phases of these elements, in the same method. Most of those were relaxed by a learned potential and then loosely by DFT, which in a few left the potential's cell as it was.", "In our tests the cohesive energies of 22 transition metals missed by 0.4 eV per atom on average, and a compound carries its elements' errors in proportion.", "The states at the Fermi level are averaged over about 0.1 eV.", "A label such as Ba1 counts that element's sites, in the structure's order.", "The formation energy is relative to bcc Ba, fcc Pd (ferromagnetic in r²SCAN, unlike the real metal; the moments lower that metal by about 10 meV per Pd atom) and grey Sn.", "Our list of phases has no other structure of this formula, so none was compared.", "r²SCAN puts grey tin, the reference for Sn, about 0.1 eV per atom too far below white tin, the metal (against the real difference in Mehl et al., arXiv:2010.07168). So a metal's formation energy can be about 0.1 eV too high for each Sn atom, as our fit to measured intermetallics also finds, with a wide scatter. That changes its energy above the hull only where elemental Sn is a competing phase."], "structure": {"cell": {"a": 4.694, "b": 4.78, "c": 27.048}, "sites": [["Ba", "2a", 0, 0, 0], ["Ba", "4j", 0.5, 0, 0.1457], ["Pd", "4i", 0, 0, 0.4494], ["Pd", "4j", 0.5, 0, 0.3012], ["Sn", "4i", 0, 0, 0.2496], ["Sn", "4j", 0.5, 0, 0.4009]], "relaxed_in": "r²SCAN", "before_relaxation": {"source": "a calculated one from the Alexandria database", "space_group": "Immm", "cell": {"a": 4.73, "b": 4.806, "c": 27.24}, "sites": [["Ba", "2a", 0, 0, 0], ["Ba", "4j", 0.5, 0, 0.1458], ["Pd", "4i", 0, 0, 0.4493], ["Pd", "4j", 0.5, 0, 0.3018], ["Sn", "4i", 0, 0, 0.2496], ["Sn", "4j", 0.5, 0, 0.4013]]}}, "values": {"formation_energy_eV_per_atom": -0.703, "energy_above_hull_meV_per_atom": 92, "cohesive_energy_eV_per_atom": 3.94, "band_gap_eV": 0.0, "states_at_fermi_level_per_eV_per_atom": 0.58, "unenhanced_sommerfeld_coefficient_mJ_per_K2_per_mol_of_atoms": 1.37, "density_g_per_cm3": 7.18, "volume_Å3_per_atom": 27.58, "magnetic_order": "none", "formation_energy_with_spin_orbit_eV_per_atom": -0.701, "band_gap_with_spin_orbit_eV": 0.0, "states_at_fermi_level_with_spin_orbit_per_eV_per_atom": 0.59, "dimensions_of_bonding": 3, "is_polar": false, "nearest_neighbours_Å": {"Pd–Sn": 2.69, "Ba–Pd": 3.51, "Ba–Sn": 3.58}, "neighbours": {"Ba1": "4 Sn at 3.59 Å and 8 Pd at 3.62 Å", "Ba2": "6 Pd (2 at 3.51 and 4 at 3.64 Å) and 8 Sn (4 at 3.58, 2 at 3.66 and 2 at 3.71 Å)", "Pd1": "2 Sn at 2.69 Å, 1 Pd at 2.74 Å and 6 Ba (2 at 3.51 and 4 at 3.62 Å)", "Pd2": "5 Sn (1 at 2.70, 2 at 2.73 and 2 at 2.76 Å) and 4 Ba at 3.64 Å", "Sn1": "4 Pd (2 at 2.73 and 2 at 2.76 Å), 4 Sn at 3.35 Å and 4 Ba (2 at 3.66 and 2 at 3.71 Å) [distorted cuboctahedron]", "Sn2": "3 Pd (2 at 2.69 and 1 at 2.70 Å) and 6 Ba (4 at 3.58 and 2 at 3.59 Å)"}, "lowest_mixture_of_other_formulas": [{"formula": "BaPdSn", "space_group": "P2_1/c", "share_of_atoms": 0.545, "formation_energy_eV_per_atom": -0.83, "structure_is_from": "OQMD"}, {"formula": "BaPd2Sn2", "space_group": "P2_1/m", "share_of_atoms": 0.455, "formation_energy_eV_per_atom": -0.752, "structure_is_from": "OQMD"}], "energy_above_that_mixture_meV_per_atom": 92}, "notes_on_the_results": {"notes": ["No lower state came from starting with parallel spins."]}, "run_times": {"relaxation_and_ground_state": ["The learned potential PET-MAD, first guess at the structure, which DFT may not use (11 atoms): 14 s on 4 vCPUs (AMD EPYC).", "r²SCAN single point, 5 runs (11 atoms): from 19 s (120 k-points, light settings) to 65 s (288 k-points) on 4 vCPUs (Intel Xeon), summing to 3.3 min.", "r²SCAN relaxation, 2 runs (11 atoms): 8 s (128 k-points, 4 steps) and 11 s (288 k-points, 3 steps) on 16 vCPUs (AMD EPYC).", "r²SCAN single point with band energies (11 atoms, 144 k-points, bands at 156 k-points): 13 s on 16 vCPUs (AMD EPYC).", "r²SCAN single point with density of states (11 atoms, 72 k-points, 576-point k-mesh for the density of states): 12 s on 16 vCPUs (Intel Xeon).", "r²SCAN+SOC single point with density of states (11 atoms, 72 k-points, 576-point k-mesh for the density of states): 55 s on 16 vCPUs (Intel Xeon).", "Together these used 40 vCPU-minutes."]}}